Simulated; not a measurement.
{"material": "amorphous SiO₂/largely crystalline HfO₂ with an oxide layer of 50% Be and 50% Y", "family": "dipole layers between amorphous silica and largely crystalline hafnia", "design": {"dopant": "Be", "codopant": "Y", "share": 50}, "added_cations_1e14_per_cm2": {"Be": 3.63, "Y": 3.63}, "method": "Learned potentials made this structure. NEP89 quenched the two films, and PET-MAD relaxed them, and then, with every mass set to 25 u, melted the middle of the stack at 5000 K, held it at 3200 K for 4.5 ps, cooled it to 1400 K in 9 ps and then to 100 K, and relaxed it. r²SCAN at 500 eV (PAW, Γ point, dipole correction) then relaxed it for up to 12 steps, towards 0.12 eV/Å. Atoms tagged 0 stayed where the potentials put them, and those tagged 2 moved as one body. The undoped stacks' and crystalline oxides' values were calculated beforehand in the DFT code, with the same PAW files. A threshold shift is the vacuum step of a blank, which is the same stack with a layer of HfO₂, less this stack's.", "check_against_measurements": "This method missed its check: for six elements, differences between mean shifts were 0.32 V off, where 0.25 was allowed and predicting no change gives 0.44. That supports a large change's direction, and not its size. The other quantities are unchecked. No measured shift was compared for Be. Measured with Y alone, in other stacks: −0.14 V for 0.1 nm of its oxide, and −0.22 V for 0.7 nm (Zheng et al., IEEE Transactions on Electron Devices, 2022).", "limits": "There is no silicon channel, gate metal or fixed charge, and the layer was put at the interface by hand. The potentials have no explicit long-range electrostatics. PET-MAD's energies favour large dipoles more than r²SCAN's do, so it probably exaggerates differences between layers. The slab's free faces can set its gap. The melt's height is fixed by an assumed volume for each oxide, which the added thickness mostly repeats.", "note": "This is one small glass. Its step scatters from glass to glass by 0.6 to 1.2 V, depending on the layer, so only the mean of many is a prediction. A state's shares are as the DFT code divides it among the atoms, and another division would give other shares.", "zero_of_the_shifts": "The blank only adds HfO₂ to HfO₂, which should shift nothing, yet its vacuum step lies 0.26 ± 0.05 V from that of the stack with no layer, for an unknown cause. So the zero of these shifts is unsure by about that much, and those from the blank were mostly more negative than the measured ones. This layer's mean shift is negative from the blank and positive from the stack with no layer, so the calculation doesn't show which way it moves a threshold.", "threshold_shift_of_all_cells_V": {"mean": -0.148, "standard_error": 0.07, "cells": 128, "mean_from_the_stack_with_no_layer": 0.117}, "r2SCAN": {"vacuum_step_hafnia_less_silica_eV": -1.413, "slab_gap_eV": 4.11, "highest_filled_state_shares": {"O": 0.95, "Si": 0.01, "Hf": 0.04, "Y": 0.0, "Be": 0.0}, "lowest_empty_state_shares": {"O": 0.42, "Si": 0.0, "Hf": 0.57, "Y": 0.01, "Be": 0.0}, "threshold_shift_V": -0.195, "largest_force_left_eV_per_angstrom": 0.105, "dopants": {"Be": {"effective_coordination_number": 2.85, "oxygen_bond_angstrom": 1.557, "share_of_its_oxygens_on_Si": 0.64, "share_of_its_oxygens_on_Hf": 0.45}, "Y": {"effective_coordination_number": 4.98, "oxygen_bond_angstrom": 2.242, "share_of_its_oxygens_on_Si": 0.38, "share_of_its_oxygens_on_Hf": 0.76}}, "Si_O_Si_bridges": 38, "oxygens_on_one_Si": 20, "O_O_bonds": 0}, "structure_from_the_learned_potentials": {"cell_angstrom": [10.5, 10.5, 28.0], "elements": "O O O Si O Si O Si O O O Si Si O Si O Si O O Si O O O Si Si O O O Si Si O Si O Si O Si O Si O Si O O Si O Si O O O O Si O O O O O O O O O O Si O Si O Si O O O O O Si O Hf Hf O Hf O O O O O O Hf O Hf Hf O Hf O Hf O O O O O Hf Hf Hf O O Hf O Hf O O O O Hf Hf O O O Hf O O O Hf O O Hf O O O Hf O O O O O O Hf O Hf O O O Hf O O Hf O O Hf O O Y Y O Y O O O Y Be O Be O O Be O O Be", "tags": "111010011010001111101001000000111001010101100100101101010011110010001110222112122122121111221112111212121121212122121122212221212111212212121221111111111111111111", "positions_angstrom": [[2.436, 5.853, 9.717], [4.803, 3.686, 12.684], [4.524, 0.284, 9.542], [3.048, 6.274, 8.26], [9.267, 6.809, 14.274], [3.704, 4.766, 5.795], [3.866, 1.414, 7.305], [5.442, 2.253, 12.225], [1.262, 10.274, 12.851], [5.513, 8.206, 5.18], [0.172, 6.708, 16.695], [8.765, 9.824, 6.113], [5.03, 0.634, 8.122], [2.208, 0.648, 5.356], [1.347, 3.319, 11.808], [6.643, 1.607, 13.257], [5.672, 7.435, 8.773], [8.109, 9.285, 14.6], [8.428, 1.834, 9.691], [8.962, 6.721, 6.304], [6.983, 7.738, 12.122], [8.94, 5.704, 7.584], [10.147, 10.12, 5.268], [1.55, 6.213, 11.033], [7.987, 1.631, 8.099], [7.657, 6.452, 5.333], [0.04, 3.918, 8.741], [5.44, 9.821, 7.23], [5.764, 9.775, 5.623], [8.961, 4.293, 8.38], [1.36, 2.464, 13.178], [5.862, 8.041, 11.041], [0.905, 1.391, 8.783], [3.611, 1.467, 5.705], [2.461, 5.691, 5.192], [9.59, 6.017, 15.736], [8.666, 0.412, 7.302], [8.158, 2.307, 13.479], [1.766, 6.825, 7.439], [1.009, 10.274, 8.917], [6.324, 6.992, 7.377], [8.126, 4.411, 9.811], [4.487, 4.765, 13.852], [6.371, 1.542, 8.172], [6.106, 6.777, 5.772], [6.232, 2.618, 10.842], [8.414, 3.063, 7.45], [5.112, 5.533, 5.369], [2.199, 9.725, 9.956], [1.471, 6.856, 5.83], [5.602, 6.583, 10.215], [10.29, 9.668, 9.785], [4.819, 0.511, 5.028], [10.496, 6.722, 10.753], [8.879, 8.308, 6.709], [4.355, 1.113, 12.154], [3.632, 4.993, 7.415], [3.628, 3.132, 5.382], [2.106, 7.535, 11.782], [10.472, 2.77, 11.048], [9.407, 8.509, 14.162], [0.28, 8.807, 14.908], [1.202, 9.896, 5.775], [1.726, 8.403, 5.295], [7.788, 3.01, 10.653], [1.096, 9.805, 7.379], [4.09, 7.516, 8.458], [7.354, 10.024, 5.296], [8.226, 3.413, 12.207], [1.424, 4.924, 12.06], [0.773, 2.751, 9.598], [10.402, 6.494, 5.562], [4.176, 9.398, 22.538], [9.433, 9.393, 22.55], [5.323, 0.645, 22.972], [4.19, 4.14, 16.539], [5.694, 5.525, 17.359], [0.396, 2.393, 21.153], [2.808, 7.751, 15.288], [5.648, 5.897, 21.153], [5.319, 4.148, 22.967], [2.19, 9.499, 17.083], [4.172, 5.895, 22.537], [8.179, 2.393, 20.967], [8.061, 9.647, 18.772], [1.514, 0.645, 21.435], [1.132, 3.809, 19.368], [2.088, 9.66, 14.747], [8.454, 3.493, 17.873], [1.958, 7.285, 17.12], [0.399, 9.395, 21.155], [8.174, 5.897, 20.966], [9.578, 8.502, 12.526], [6.375, 4.09, 19.474], [4.588, 9.024, 11.485], [1.509, 7.644, 21.431], [7.312, 4.118, 16.379], [5.697, 2.328, 18.865], [3.004, 5.629, 17.336], [2.883, 0.65, 22.911], [0.419, 0.145, 17.457], [0.076, 7.64, 22.965], [6.351, 7.467, 17.242], [5.318, 7.646, 22.968], [6.365, 8.691, 9.566], [1.616, 0.494, 19.21], [8.137, 0.646, 22.928], [0.719, 8.921, 11.402], [4.173, 2.395, 22.54], [5.618, 4.504, 15.029], [2.922, 5.892, 20.948], [5.831, 2.754, 16.923], [1.51, 4.143, 21.433], [2.928, 9.406, 20.95], [2.898, 2.606, 16.705], [5.654, 9.398, 21.158], [9.738, 2.749, 19.085], [8.069, 6.087, 16.414], [2.879, 4.146, 22.906], [9.431, 2.391, 22.55], [0.394, 5.892, 21.15], [7.088, 7.828, 19.172], [8.133, 7.646, 22.923], [6.764, 4.146, 21.449], [0.076, 4.142, 22.967], [0.505, 2.246, 17.532], [2.926, 2.393, 20.949], [6.84, 9.512, 17.13], [2.88, 7.647, 22.9], [6.809, 0.712, 19.371], [3.312, 9.496, 18.879], [9.436, 0.819, 18.901], [9.428, 5.891, 22.549], [10.112, 4.552, 15.396], [8.133, 4.144, 22.923], [8.183, 9.403, 20.967], [2.428, 2.385, 18.647], [0.08, 0.642, 22.97], [9.637, 9.187, 17.646], [6.768, 0.646, 21.452], [8.015, 3.019, 14.907], [5.653, 2.395, 21.159], [6.763, 7.646, 21.45], [1.98, 7.841, 19.135], [3.156, 4.281, 14.739], [8.696, 6.502, 11.998], [1.198, 3.053, 15.374], [4.103, 0.914, 18.749], [4.424, 5.766, 19.185], [4.009, 3.654, 18.731], [5.494, 7.904, 15.464], [4.534, 7.973, 18.259], [6.2, 9.926, 15.088], [4.316, 10.183, 12.605], [9.42, 1.334, 13.382], [4.233, 7.371, 14.656], [4.055, 9.91, 14.098], [4.416, 6.317, 13.531], [3.731, 9.802, 10.258], [1.069, 0.766, 15.491], [2.197, 3.062, 10.402], [0.422, 1.114, 13.188]]}, "structure_after_r2SCAN": {"cell_angstrom": [10.5, 10.5, 28.0], "elements": "O O O Si O Si O Si O O O Si Si O Si O Si O O Si O O O Si Si O O O Si Si O Si O Si O Si O Si O Si O O Si O Si O O O O Si O O O O O O O O O O Si O Si O Si O O O O O Si O Hf Hf O Hf O O O O O O Hf O Hf Hf O Hf O Hf O O O O O Hf Hf Hf O O Hf O Hf O O O O Hf Hf O O O Hf O O O Hf O O Hf O O O Hf O O O O O O Hf O Hf O O O Hf O O Hf O O Hf O O Y Y O Y O O O Y Be O Be O O Be O O Be", "tags": "111010011010001111101001000000111001010101100100101101010011110010001110222112122122121111221112111212121121212122121122212221212111212212121221111111111111111111", "positions_angstrom": [[2.478, 5.81, 9.711], [4.816, 3.536, 12.664], [4.54, 0.247, 9.537], [3.048, 6.274, 8.26], [9.341, 6.629, 14.233], [3.704, 4.766, 5.795], [3.866, 1.414, 7.305], [5.481, 2.126, 12.186], [1.317, 10.164, 12.815], [5.513, 8.206, 5.18], [0.28, 6.546, 16.641], [8.765, 9.824, 6.113], [5.03, 0.634, 8.122], [2.208, 0.648, 5.356], [1.424, 3.253, 11.798], [6.718, 1.477, 13.173], [5.672, 7.412, 8.77], [8.272, 9.139, 14.61], [8.455, 1.82, 9.682], [8.962, 6.721, 6.304], [7.013, 7.639, 12.112], [8.94, 5.704, 7.584], [10.147, 10.12, 5.268], [1.621, 6.127, 11.053], [7.987, 1.631, 8.099], [7.657, 6.452, 5.333], [0.04, 3.918, 8.741], [5.44, 9.821, 7.23], [5.764, 9.775, 5.623], [8.961, 4.293, 8.38], [1.45, 2.342, 13.131], [5.897, 7.95, 11.03], [0.831, 1.355, 8.822], [3.611, 1.467, 5.705], [2.461, 5.691, 5.192], [9.69, 5.85, 15.696], [8.666, 0.412, 7.302], [8.216, 2.198, 13.424], [1.766, 6.825, 7.439], [1.001, 10.24, 8.924], [6.324, 6.992, 7.377], [8.131, 4.397, 9.821], [4.529, 4.622, 13.824], [6.371, 1.542, 8.172], [6.106, 6.777, 5.772], [6.248, 2.565, 10.813], [8.414, 3.063, 7.45], [5.112, 5.533, 5.369], [2.215, 9.682, 9.928], [1.471, 6.856, 5.83], [5.622, 6.517, 10.178], [10.299, 9.577, 9.773], [4.819, 0.511, 5.028], [10.553, 6.565, 10.761], [8.879, 8.308, 6.709], [4.402, 0.979, 12.134], [3.632, 4.993, 7.415], [3.628, 3.132, 5.382], [2.145, 7.47, 11.782], [10.494, 2.826, 11.066], [9.52, 8.317, 14.116], [0.432, 8.57, 14.802], [1.202, 9.896, 5.775], [1.726, 8.403, 5.295], [7.795, 2.978, 10.641], [1.096, 9.805, 7.379], [4.09, 7.516, 8.458], [7.354, 10.024, 5.296], [8.242, 3.351, 12.194], [1.58, 4.844, 12.089], [0.762, 2.741, 9.601], [10.402, 6.494, 5.562], [4.323, 9.238, 22.479], [9.58, 9.233, 22.491], [5.47, 0.485, 22.913], [4.279, 3.974, 16.497], [5.806, 5.362, 17.29], [0.543, 2.233, 21.095], [2.937, 7.594, 15.284], [5.795, 5.737, 21.094], [5.466, 3.988, 22.908], [2.295, 9.342, 17.03], [4.319, 5.735, 22.478], [8.326, 2.234, 20.908], [8.169, 9.484, 18.698], [1.661, 0.485, 21.377], [1.259, 3.643, 19.313], [2.188, 9.488, 14.715], [8.535, 3.269, 17.828], [2.073, 7.104, 17.091], [0.546, 9.235, 21.096], [8.321, 5.737, 20.908], [9.623, 8.346, 12.483], [6.473, 3.95, 19.415], [4.604, 8.922, 11.447], [1.656, 7.484, 21.373], [7.4, 3.97, 16.354], [5.81, 2.165, 18.817], [3.113, 5.459, 17.321], [3.03, 0.49, 22.852], [0.522, -0.018, 17.409], [0.223, 7.48, 22.906], [6.448, 7.312, 17.182], [5.465, 7.486, 22.91], [6.391, 8.642, 9.572], [1.742, 0.319, 19.162], [8.284, 0.486, 22.87], [0.752, 8.837, 11.375], [4.32, 2.235, 22.481], [5.684, 4.357, 14.976], [3.068, 5.732, 20.89], [5.926, 2.607, 16.885], [1.657, 3.983, 21.374], [3.074, 9.246, 20.891], [3.009, 2.417, 16.655], [5.801, 9.238, 21.1], [9.856, 2.576, 19.028], [8.179, 5.926, 16.388], [3.026, 3.986, 22.847], [9.578, 2.231, 22.491], [0.541, 5.732, 21.091], [7.213, 7.668, 19.104], [8.28, 7.486, 22.864], [6.911, 3.986, 21.39], [0.222, 3.982, 22.909], [0.614, 2.082, 17.484], [3.073, 2.233, 20.89], [6.931, 9.358, 17.064], [3.026, 7.487, 22.842], [6.941, 0.555, 19.307], [3.42, 9.334, 18.82], [9.567, 0.64, 18.864], [9.575, 5.731, 22.49], [10.184, 4.373, 15.376], [8.28, 3.984, 22.864], [8.33, 9.243, 20.908], [2.544, 2.211, 18.593], [0.227, 0.482, 22.911], [9.718, 9.044, 17.526], [6.915, 0.486, 21.394], [8.062, 2.887, 14.858], [5.8, 2.236, 21.1], [6.91, 7.486, 21.391], [2.076, 7.702, 19.092], [3.21, 4.143, 14.723], [8.727, 6.355, 11.937], [1.291, 2.886, 15.341], [4.22, 0.75, 18.712], [4.601, 5.566, 19.142], [4.12, 3.478, 18.68], [5.619, 7.729, 15.387], [4.633, 7.801, 18.201], [6.326, 9.732, 14.99], [4.358, 10.049, 12.575], [9.497, 1.252, 13.333], [4.326, 7.222, 14.613], [4.149, 9.734, 14.06], [4.458, 6.17, 13.49], [3.751, 9.739, 10.226], [1.139, 0.59, 15.43], [2.22, 2.984, 10.365], [0.505, 0.998, 13.168]]}, "run_times": ["melt and quench of 2 cells with the learned potential PET-MAD, 64 runs (162 atoms): 2,547 to 5,842 s each on 4 vCPUs (AMD EPYC, Intel Xeon).", "r²SCAN relaxation, 128 runs (162 atoms): 96 to 943 s each on 16 vCPUs (AMD EPYC, Intel Xeon).", "HSE06 single point, 4 runs (162 atoms): 410 to 901 s each on 16 vCPUs (AMD EPYC, Intel Xeon)."]}